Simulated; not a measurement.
{"property": "adsorption energy", "adsorbate": "AsH3", "adsorbate_name": "arsine", "adsorbate_formula": "H3As", "surface": "bare bixbyite Y₂O₃(111)", "series": ["Adsorption of the hydrides of Ge, As, Se and Br on bare bixbyite Y₂O₃(111), changing the element", "Adsorption of the hydrides of group 15 on bare bixbyite Y₂O₃(111), changing the element", "Adsorption of AsH3 on bare oxides, changing the oxide", "Adsorption of AsH3 on bixbyite Y₂O₃(111), changing how the surface is ended"], "definition": "The energy of the slab with one adsorbate, less those of the relaxed clean slab and the free adsorbate, so that a negative one means binding. It has no zero-point, thermal or spin–orbit term.", "method": "Plane-wave PAW DFT, with a dipole correction and Gaussian smearing of 0.01 eV, extrapolated to none. r²SCAN+rVV10 relaxed the slabs at a cutoff of 570 eV with the Γ point. rev-vdW-DF2, RPBE-D3, HSE06-D3 and ωB97M-V are self-consistent single points on those structures, at 510 eV (570 for ωB97M-V). D3 is the dftd3 library's, with zero damping for RPBE and Becke–Johnson damping for HSE06. The free adsorbate is in a box, at Γ. The DFT code's cutoffs are the middle of a smooth edge, and its single points have its search for lower electronic states. The slab's runs have no spin, and that with the adsorbate was tested for a magnetic state.", "slab": "The slab was cut from the bulk crystal, with 3 trilayers, of which the lowest is held. Its back is bare and relaxed. Its cell has 72 O and 48 Y, and one adsorbate on one side, which is 0.52 per nm².", "search": "The learned potential PET-MAD with D3 proposed poses from 80 starts and 48 further moves, and a second search proposed other sites for a product. DFT took a few steps in 10 trials, and went on to relax 5. The search was for the whole molecule, and didn't look for its reactions, whose products may lie much lower. Starts were put in contact, so a barrier may lie between the gas and a structure here.", "known_errors": "Against 25 measured energies of small molecules on bare MgO, TiO₂ and ZnO, r²SCAN+rVV10 passed our check. It missed them by 0.12 eV on average (20% of their mean), always binding too strongly, and changes between like cases by 0.08 eV (23%). The other methods' errors in the energies were 9% in rev-vdW-DF2, 17% in RPBE-D3, 24% in HSE06-D3 and 19% in ωB97M-V. None of those adsorbates had As, so this case counts as unchecked. In 76 adsorptions of molecules on silicon and, less often, its oxide and nitride, mostly weak ones, the mean differences from our values corrected to CCSD(T) were 8% (0.05 eV) for r²SCAN+rVV10, 10% for rev-vdW-DF2, 12% for ωB97M-V, 15% for RPBE-D3 and 17% for HSE06-D3. In 70 random cases, two searches that were at least as thorough as this one differed by over 0.05 eV in five (by up to 1.2 eV, or about 50%), and in a sixth only one of them found a minimum with the molecule whole. So a lower structure is missed in a few per cent or more. In 25 cases, 1.3 to 2 times the area moved the energy by 0.02 eV on average (1%), and 0.19 at most. In 27 cases on nine crystalline faces, a slab half as thick again moved it by 0.01 eV on average (1%) and 0.08 at most, but on rutile TiO₂(110) the thickness moved it by up to 0.3 eV (12%).", "adsorption_energy_eV": {"r²SCAN+rVV10": -0.58, "rev-vdW-DF2": -0.48, "RPBE-D3": -0.52, "HSE06-D3": -0.7, "ωB97M-V": -0.59}, "agreement": "The 5 functionals agree on the sign. They span 0.22 eV, or 38% of r²SCAN+rVV10's value.", "lower_product_from_another_start": {"about": "So in r²SCAN+rVV10 the whole adsorbate is at best metastable. The barrier to this wasn't calculated and may be high, and other products may lie lower.", "binding": "It is split into AsH2 (bonded to the surface's Y) and H (bonded to the surface's O). Within the adsorbate 1 As–H bond opened.", "energy_from_the_same_zero_eV": {"r²SCAN+rVV10": -1.89, "rev-vdW-DF2": -1.57, "RPBE-D3": -1.55, "HSE06-D3": -2.11, "ωB97M-V": -2.05}}, "log10_of_the_desorption_rate_per_s": {"about": "Only an estimate, which takes the binding energy for the barrier. Its prefactor of 1e15 per second is assumed, and could be off by two or three powers of ten. Each 0.1 eV of error in the energy is about another, and r²SCAN+rVV10 mostly binds too strongly, so the true rate is probably higher, and may lie outside the range. A reaction may come first.", "150 °C": {"r²SCAN+rVV10": 8, "range_over_the_functionals": [7, 9]}, "300 °C": {"r²SCAN+rVV10": 10, "range_over_the_functionals": [9, 11]}}, "in_r²SCAN+rVV10": {"geometry": {"about": "A bond here is a distance within 0.4 Å of the sum of two covalent radii, or 0.3 Å with H.", "binding": "Its As is bonded to 1 Y of the surface.", "bonds_to_the_surface": {"adsorbate As (which had bonds to 3 H) to surface Y (which had bonds to 5 O)": {"ang": [3.17], "bond_index_ICOBI": [0.23]}}, "height_of_its_lowest_As_over_the_outermost_O_ang": 1.87, "its_most_changed_bonds_free_and_adsorbed_ang": {"As–H": [[1.516, 1.501], [1.516, 1.509], [1.516, 1.52]]}, "angles_free_and_adsorbed_deg": {"at its bonded As": [[91.4, 91.4, 91.5], [94.7, 95.2, 95.2]]}, "largest_move_in_the_slab_but_for_H_ang": {"Y": 0.03}, "shortest_distance_to_its_periodic_images_ang": 12.81}, "parts_of_the_energy_eV": {"straining_the_slab": 0.02, "straining_the_adsorbate": 0.02, "joining_the_two_in_those_shapes": -0.62}, "rVV10's_term_within_the_whole_eV": -0.17, "bader_charges_e": {"net_on_the_adsorbate's_atoms": 0.0, "at_its_closest_bonds_before_and_after": {"adsorbate As (which had bonds to 3 H)": [0.75, 0.67], "surface Y (which had bonds to 5 O)": [2.18, 2.17]}}, "dipole_of_the_free_adsorbate_debye": 0.24, "shift_of_the_vacuum_level_on_adsorption_eV": -0.14, "vibrations": {"about": "Harmonic and unscaled. The slab is fixed but for atoms bonded to the adsorbate (unless 6.5 or more times as heavy as their partner), so some modes are partly the slab's. The zero-point change is with all of it fixed. The adsorbed list has only modes with over 12% of their kinetic energy on the adsorbate. Modes against the surface are rough, and those under 100 cm⁻¹ aren't listed.", "free_per_cm": [2204, 2204, 2187, 1021, 1020, 929], "adsorbed_per_cm": [2270, 2219, 2164, 1010, 999, 905, 286, 215, 116], "change_of_zero_point_energy_on_adsorption_eV": 0.05}, "other_relaxed_structures": [{"binding": "Its As is bonded to 1 Y of the surface.", "closest_bonds": ["adsorbate As (which had bonds to 3 H) to surface Y (which had bonds to 5 O), 3.43 Å"], "energy_from_the_same_zero_eV": -0.55}, {"binding": "Its H is near enough to the surface's Y for a long or partial bond.", "closest_bonds": ["adsorbate H (which had bonds to 1 As) to surface Y (which had bonds to 5 O), 2.68 Å"], "energy_from_the_same_zero_eV": -0.5}], "structure": {"about": "In Å, from the slab's nearest atom, with z along the outward normal.", "cell_ang": [[14.966, 0.0, 0.0], [-7.483, 12.961, 0.0], [0.0, 0.0, 25.0]], "adsorbate": ["As 3.13 -0.94 2.33", "H 3.54 0.02 3.43", "H 1.69 -0.50 2.30", "H 2.90 -2.11 3.24"], "nearest_atoms_of_the_slab": ["O 0.00 0.00 0.00", "O 2.04 -3.09 0.46", "Y 3.90 -2.30 -0.44", "Y 1.71 1.11 -0.81", "Y 0.40 -2.08 -0.61", "O 2.37 -0.93 -1.37", "O 5.85 -3.24 0.13", "O 5.43 -0.80 -1.21", "O 3.69 2.14 -0.92", "O -1.56 -2.85 0.13"]}}, "orbital_levels_from_the_vacuum_eV": {"about": "A thin slab's edges differ from a thick crystal's, and may be those of either face. An empty level within 1.2 eV of the vacuum is left out.", "r²SCAN+rVV10": {"clean_slab_over_the_whole_zone": {"highest_filled": -5.7, "lowest_empty": -2.19}, "free_adsorbate": {"highest_filled": -7.06}, "with_the_adsorbate_on_the_mesh": {"highest_filled": -5.57, "lowest_empty": -2.06, "shares_of_those_on_the_adsorbate": [0.0, 0.06]}}, "HSE06": {"clean_slab_over_the_whole_zone": {"highest_filled": -6.37, "lowest_empty": -1.99}, "free_adsorbate": {"highest_filled": -7.54}, "with_the_adsorbate_on_the_mesh": {"highest_filled": -6.23, "lowest_empty": -1.86, "shares_of_those_on_the_adsorbate": [0.0, 0.08]}}}, "runs_below": "They are those on the slab with its adsorbate, and any that ran out of memory. The references' had like inputs, and are left out with their warnings. The first steps were stopped after six on purpose, which the DFT code can call a failure.", "run_times": ["search for poses with the learned potential PET-MAD-S 1.6.0 and D3 (124 atoms): 1,071 s on 16 vCPUs (AMD EPYC).", "r²SCAN+rVV10 first steps from several poses in the DFT code, 3 runs (124 atoms): 310 to 562 s each on 8 vCPUs (AMD EPYC).", "r²SCAN+rVV10 relaxation, 5 runs (124 atoms): 42 to 161 s each on 8 vCPUs (AMD EPYC).", "relaxations with a learned potential, and not DFT (124 atoms): 17 s on one shared H100.", "r²SCAN+rVV10 forces at displaced structures, for vibrations, in the DFT code (124 atoms): 956 s on 8 vCPUs (AMD EPYC).", "run in the DFT code that needed more memory, 6 runs: 198 to 658 s each on 8 vCPUs (AMD EPYC, Intel Xeon).", "r²SCAN+rVV10 single point, 4 runs (124 atoms): 122 to 445 s each on 16 vCPUs (AMD EPYC, Intel Xeon).", "rev-vdW-DF2 and RPBE single points, 2 runs (124 atoms): 53 to 95 s each on 8 vCPUs (AMD EPYC, Intel Xeon).", "HSE06 single point, 2 runs (124 atoms): 999 to 1,323 s each on 8 vCPUs (Intel Xeon).", "ωB97M-V single point, 2 runs (124 atoms): 1,265 to 3,183 s each on 16 vCPUs (AMD EPYC, Intel Xeon)."]}